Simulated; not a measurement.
{"formula": "YNbPt6", "space_group": "P4/mmm", "property": "relaxed structure and formation energy", "method": {"name": "r²SCAN", "program": "our DFT code", "known_error": "On alloys and other crystals with few anions or none in our tests, it missed measured formation enthalpies by 0.05 eV per atom and volumes by 1.5% on average. Its competing phases and elements may have used any of our builds. Put on one zero, their energies agreed within 0.13 meV per atom in nine of ten, but about one magnetic run in fifty ended in another state."}, "notes": ["A learned potential took the relaxation's first steps, and DFT finished it. No distortion of lower symmetry was looked for, except any that an order of spins or orbitals brings, so the crystal may be unstable against one.", "The values with spin–orbit coupling rest on a further run, with no atom moved. All the others leave it out. In our tests on six compounds, our DFT code and VASP differed by 0.01 eV per atom on average in the coupling's effect on the formation energy.", "The hull is built from a list of measured and predicted phases of these elements, in the same method. Most of those were relaxed by a learned potential and then loosely by DFT, which in a few left the potential's cell as it was.", "In our tests the cohesive energies of 22 transition metals missed by 0.4 eV per atom on average, and a compound carries its elements' errors in proportion.", "The states at the Fermi level are averaged over about 0.1 eV.", "A label such as Pt1 counts that element's sites, in the structure's order.", "The formation energy is relative to hcp Y (ferromagnetic in r²SCAN, unlike the real metal; the moments lower that metal by about 40 meV per Y atom), bcc Nb and fcc Pt.", "Our list of phases has no other structure of this formula, so none was compared."], "structure": {"cell": {"a": 4.03, "c": 8.093}, "sites": [["Y", "1a", 0, 0, 0], ["Nb", "1b", 0, 0, 0.5], ["Pt", "1c", 0.5, 0.5, 0], ["Pt", "1d", 0.5, 0.5, 0.5], ["Pt", "4i", 0, 0.5, 0.2648]], "relaxed_in": "r²SCAN", "before_relaxation": {"source": "a calculated one from the Alexandria database", "space_group": "P4/mmm", "cell": {"a": 4.063, "c": 8.15}, "sites": [["Y", "1a", 0, 0, 0], ["Nb", "1b", 0, 0, 0.5], ["Pt", "1c", 0.5, 0.5, 0], ["Pt", "1d", 0.5, 0.5, 0.5], ["Pt", "4i", 0, 0.5, 0.2646]]}}, "values": {"formation_energy_eV_per_atom": -0.89, "energy_above_hull_meV_per_atom": 0, "cohesive_energy_eV_per_atom": 6.47, "band_gap_eV": 0.0, "states_at_fermi_level_per_eV_per_atom": 0.17, "unenhanced_sommerfeld_coefficient_mJ_per_K2_per_mol_of_atoms": 0.39, "density_g_per_cm3": 17.08, "volume_Å3_per_atom": 16.43, "magnetic_order": "none", "formation_energy_with_spin_orbit_eV_per_atom": -0.86, "band_gap_with_spin_orbit_eV": 0.0, "states_at_fermi_level_with_spin_orbit_per_eV_per_atom": 0.17, "dimensions_of_bonding": 3, "is_polar": false, "nearest_neighbours_Å": {"Nb–Pt": 2.77, "Pt–Pt": 2.77, "Y–Pt": 2.85}, "neighbours": {"Y": "12 Pt (4 at 2.85 and 8 at 2.94 Å) [cuboctahedron]", "Nb": "12 Pt (8 at 2.77 and 4 at 2.85 Å) [cuboctahedron]", "Pt1": "4 Y at 2.85 Å and 8 Pt at 2.94 Å [cuboctahedron]", "Pt2": "8 Pt at 2.77 Å and 4 Nb at 2.85 Å [cuboctahedron]", "Pt3": "2 Nb at 2.77 Å, 8 Pt (2 at 2.77, 4 at 2.85 and 2 at 2.94 Å) and 2 Y at 2.94 Å [cuboctahedron]"}, "lowest_mixture_of_other_formulas": [{"formula": "NbPt3", "space_group": "Pmmn", "share_of_atoms": 0.5, "formation_energy_eV_per_atom": -0.724, "structure_is_from": "the Materials Project"}, {"formula": "YPt3", "space_group": "Pm-3m", "share_of_atoms": 0.5, "formation_energy_eV_per_atom": -1.057, "structure_is_from": "the Materials Project"}], "energy_above_that_mixture_meV_per_atom": 0}, "notes_on_the_results": {"notes": ["No lower state came from starting with parallel or opposed spins.", "It has no gap, as the valence and conduction bands overlap, by at least 0.65 eV.", "With spin–orbit coupling it has no gap, as the valence and conduction bands overlap by at least 0.57 eV. Without it there is none, as they overlap by at least 0.65 eV. The two overlaps come from different k-points, so a change in them needn't all be the coupling's."]}, "run_times": {"relaxation_and_ground_state": ["The learned potential PET-MAD, first guess at the structure, which DFT may not use (8 atoms): 11 s on 4 vCPUs (AMD EPYC).", "Our DFT code, r²SCAN single point, 11 runs: from 7 s (8 atoms, 294 k-points, light settings) to 30 s (16 atoms, 144 k-points, spin-polarised, light settings) on 4 vCPUs (AMD EPYC), summing to 2.8 min.", "Our DFT code, r²SCAN single point (16 atoms, 144 k-points, spin-polarised, light settings): 10 s on 16 vCPUs (AMD EPYC).", "Our DFT code, r²SCAN relaxation (8 atoms, 294 k-points, 5 steps): 17 s on 4 vCPUs (AMD EPYC).", "Our DFT code, r²SCAN single point with band energies, 3 runs (8 atoms, 384 k-points): from 9 s (bands at 11 k-points) to 15 s (bands at 160 k-points) on 4 vCPUs (AMD EPYC), summing to 38 s.", "Our DFT code, r²SCAN single point with band energies (8 atoms, 384 k-points, bands at 514 k-points): 12 s on 16 vCPUs (AMD EPYC).", "Our DFT code, r²SCAN single point with density of states (8 atoms, 144 k-points, 1,152-point k-mesh for the density of states): 12 s on 4 vCPUs (AMD EPYC).", "Our DFT code, r²SCAN+SOC single point with density of states (8 atoms, 144 k-points, 1,152-point k-mesh for the density of states): 18 s on 16 vCPUs (AMD EPYC).", "Our DFT code, r²SCAN+SOC single point with band energies (8 atoms, 144 k-points, bands at 12 k-points): 21 s on 4 vCPUs (AMD EPYC).", "Together these used 28 vCPU-minutes."]}}